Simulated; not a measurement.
{"formula": "CrAsTe", "space_group": "Pca2_1", "property": "band gap and magnetic moments under pressure", "method": {"name": "r²SCAN, from cells of slightly less and more volume with the shape and atoms relaxed, at 0 K", "program": "dft", "known_error": "In our tests of r²SCAN on nine mostly stiff crystals without moments, the gap's dE/d ln V was on average 1.0 eV from the measured one and its dE/dP 7 meV per GPa, though a soft crystal's error per GPa can be many times that, and those tests say nothing of a magnet's slopes."}, "notes": ["The slopes leave out spin–orbit coupling, which can change them.", "The remaining notes are on the crystal's structure and ground state.", "r²SCAN can choose the wrong magnetic order, or give one to a crystal that really has none."], "caution": "The crystal's structure or ground state is in some doubt; see the notes after the results.", "values": {"gap_slope_with_pressure_meV_per_GPa": 26.2, "gap_slope_with_log_volume_eV": -1.99, "least_direct_gap_slope_with_log_volume_eV": -1.05, "log_moment_slope_with_log_volume": 0.55, "hydrostatic_bulk_modulus_GPa": 76.1}, "structure": {"cell": {"a": 6.395, "b": 6.403, "c": 6.397}, "sites": [["Cr", "4a", 0.0135, 0.2297, 0], ["As", "4a", 0.122, 0.1236, 0.3723], ["Te", "4a", 0.1136, 0.6401, 0.1087]], "relaxed_in": "r²SCAN", "starting_structure": "a calculated one from the Alexandria database"}, "ground_state": {"method": "r²SCAN", "program": "dft", "energy_above_hull_meV_per_atom": 6, "band_gap_eV": 0.75, "band_gap_with_spin_orbit_eV": 0.74, "magnetic_order": "ferromagnetic"}, "notes_on_the_results": {"notes": ["With 2% less and more volume (steps of 0.02 in ln V), and the shape and atoms relaxed, in the same magnetic order, the pressure changes by +1.60 and −1.45 GPa, which is a bulk modulus of 76.1 GPa. Each 1% of volume changes a by 0.33%, b by 0.35% and c by 0.32%.", "The r²SCAN gap changes by +39 meV when squeezed and by −40 meV when stretched, so dE/d ln V is −1.99 eV and dE/dP is 26.2 meV per GPa.", "The least direct gap changes by +21 meV when squeezed and by −21 meV when stretched, so its dE/d ln V is −1.05 eV and its dE/dP is 13.8 meV per GPa.", "The integral of the spin density's size, which is 1.26 μB per atom, changes by −1.07% when squeezed and by +1.11% when stretched, so d ln m/d ln V is 0.55. The net moment doesn't change.", "The remaining notes are on the crystal's structure and ground state.", "Without a U, the gap in r²SCAN of a compound with moments on an open d shell can be several times too narrow."]}, "run_times": {"this_property": ["r²SCAN relaxation in a fixed cell, 6 runs (12 atoms, 128 k-points, spin-polarised): from 18 s (1 step) to 42 s (4 steps) on 16 vCPUs (AMD EPYC), summing to 3.0 min.", "r²SCAN single point with band energies, 3 runs (12 atoms, 128 k-points, bands at 47 k-points, spin-polarised): 15 to 23 s each on 16 vCPUs (AMD EPYC), summing to 60 s.", "Together these used 65 vCPU-minutes."]}}